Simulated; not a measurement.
{"formula": "Y2HfN3", "space_group": "P-3m1", "property": "phonon-limited electrical resistivity", "method": {"name": "Harmonic phonons and their coupling to the electrons by linear response in r²SCAN, without spin–orbit coupling, and then the Boltzmann equation, whose result our own script scales to the converged plasma energy", "program": "dft", "known_error": "In our tests it gave 0.35 to 1.6 times the measured resistivities of 37 compounds, and typically 0.85 times."}, "notes": ["The mesh of phonons stands for a supercell 14 Å wide. The electrons' smearing of 0.4 eV, with which the phonons were calculated, can hide a weak charge-density wave. For the sums over the Fermi surface, the phonons and their coupling were interpolated onto a much denser mesh.", "The resistivity that is given without an axis is the inverse of the conductivity's mean over directions, the mean free path is a mean too, and the plasma energy a root mean square.", "The wire is a square one along the best of three directions at right angles, whose walls scatter every electron diffusely. Wires in other directions may differ: in our two tests on cubic metals, they gave up to 7% more in NiAl, and about twice as much in ReO₃.", "In our tests on 20 superconductors, λ in r²SCAN was typically 1.5 times the value inferred from experiment."], "caution": "Some of these results are doubtful; see the notes after them.", "values": {"resistivity_300K_microohm_cm": 16, "resistivity_by_axis_300K_microohm_cm": {"a": 14, "c": 18}, "resistivity_rise_300K_percent_per_K": 0.47, "resistivity_77K_microohm_cm": 1.1, "resistivity_of_8nm_wire_along_best_of_three_axes_300K_microohm_cm": 33, "current_weighted_mean_free_path_300K_nm": 11, "drude_lifetime_300K_fs": 12, "electronic_thermal_conductivity_by_wiedemann_franz_300K_W_per_m_K": 47, "plasma_energy_eV": 5.2, "plasma_energy_by_axis_eV": {"a": 5.5, "c": 4.6}, "root_mean_square_fermi_speed_1e6_m_per_s": 0.88, "states_of_both_spins_at_fermi_level_per_eV_per_atom": 0.18, "electron_phonon_coupling_lambda": 0.38, "transport_electron_phonon_coupling": 0.45, "phonon_energy_below_which_half_of_the_transport_coupling_lies_meV": 50, "phonon_energy_below_which_half_of_the_resistivity_at_77K_lies_meV": 19}, "structure": {"cell": {"a": 3.346, "c": 8.304}, "sites": [["Y", "2d", "1/3", "2/3", 0.3306], ["Hf", "1a", 0, 0, 0], ["N", "1b", 0, 0, 0.5], ["N", "2d", "1/3", "2/3", 0.8531]], "relaxed_in": "r²SCAN", "starting_structure": "a calculated one from the Open Quantum Materials Database"}, "ground_state": {"method": "r²SCAN", "program": "dft", "energy_above_hull_meV_per_atom": 9, "magnetic_order": "none"}, "notes_on_the_results": {"notes": ["In μΩ cm, the resistivity is 1207 times the transport coupling, λ_tr, over the square of the plasma energy in eV, times 0.80 for how fully 300 K excites the phonons, and times 0.96 for the rest: the current favours the states that scatter least, and the bands change within kT of the Fermi level. The rise with temperature and the value at 77 K are by Ziman's formula, which at 77 K lay 10 to 80% above the full Boltzmann equation in our tests.", "The mean free path isn't scaled to the converged plasma energy, and its convergence with the mesh for the Fermi surface wasn't checked. With an eighth of the points on the mesh for the Fermi surface, the resistivity comes out 2% lower, and the wire's differs by 1%. The full mesh's density of states is within 3% of the converged one. The phonons' own mesh wasn't refined. At q = (0, 0, 0.5) and q = (0.5, 0, 0.5) in the reciprocal axes of the cell that is given, where a distortion would double the primitive cell, the phonons are merely interpolated, so an instability there could be missed."]}, "run_times": {"this_property": ["r²SCAN single point, 2 runs (6 atoms): 5 s (144 k-points) and 12 s (1,125 k-points) on 4 vCPUs (AMD EPYC).", "r²SCAN relaxation (6 atoms, 605 k-points, 2 steps): 11 s on 4 vCPUs (AMD EPYC).", "r²SCAN DFPT electron–phonon coupling with its ground state, Boltzmann resistivity and Eliashberg equations (6 atoms, 288 k-points, 36-point q-mesh, 7,776-point fine k- and q-mesh): 32 min on 60 vCPUs (Intel Xeon).", "Together these used 32 vCPU-hours."]}}